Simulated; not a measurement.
{"formula": "Cs2ZnV3F12", "space_group": "R-3m", "property": "electric field gradients and quadrupole couplings", "method": {"name": "r²SCAN+U (U = 1 eV on V)", "program": "dft", "known_error": "In our tests on 74 crystals, none a known magnet or with a U, 83 quadrupole couplings lay typically 10% from the measured ones, but small ones can be far off, and in four salts with nearly degenerate d orbitals Fe's Mössbauer splittings were mostly 1.6 to 3 times too large."}, "notes": ["The gradients are for atoms at rest. Vzz is the tensor's principal value of largest size. A coupling is the size of eQVzz/h, for the isotope's tabulated quadrupole moment Q (Stone, IAEA, INDC(NDS)-0833, 2021). A site's number counts its element's sites in the structure's order.", "The gradients are those of the magnetic state, whose order, uneven filling of the orbitals or slight distortion can give a site a gradient or an asymmetry that the structure's symmetry forbids. Where it makes a site's atoms differ, the largest is given. An NQR line leaves out the hyperfine field of that order, which would split it.", "The remaining notes are on the crystal's structure and ground state.", "r²SCAN+U can choose the wrong magnetic order, or give one to a crystal that really has none."], "caution": "Some of these results are doubtful; see the notes after them.", "structure": {"cell": {"a": 7.417, "c": 18.008}, "sites": [["Cs", "6c", 0, 0, 0.3744], ["Zn", "3a", 0, 0, 0], ["V", "9d", 0.5, 0, 0.5], ["F", "18h", 0.1305, 0.8695, 0.1863], ["F", "18h", 0.1326, 0.8674, 0.9392]], "relaxed_in": "r²SCAN+U (U = 1 eV on V)", "starting_structure": "a calculated one from the Alexandria database"}, "values": {"sites": {"Cs": {"Vzz_1e21_V_per_m2": 0.5, "asymmetry": 0.0, "isotope": "133Cs", "quadrupole_coupling_size_MHz": 0.042, "highest_NQR_line_MHz": 0.009}, "Zn": {"Vzz_1e21_V_per_m2": 1.06, "asymmetry": 0.0, "isotope": "67Zn", "quadrupole_coupling_size_MHz": 3.12, "highest_NQR_line_MHz": 0.937}, "V": {"Vzz_1e21_V_per_m2": -4.79, "asymmetry": 0.1, "Vzz_axis": "at 89° to its shortest bond (to F)", "isotope": "51V", "quadrupole_coupling_size_MHz": 6.02, "highest_NQR_line_MHz": 1.29}, "F1": {"Vzz_1e21_V_per_m2": 6.97, "asymmetry": 0.38}, "F2": {"Vzz_1e21_V_per_m2": 6.9, "asymmetry": 0.2}}}, "ground_state": {"method": "r²SCAN+U", "program": "dft", "energy_above_hull_meV_per_atom": 4, "magnetic_order": "ferromagnetic", "kind_of_order_is_decided_in_this_method": false}, "notes_on_the_results": {"notes": ["Among the atoms of V, Vzz lies along 3 different directions.", "By Löwdin's projections, V's d orbitals hold 3.20 electrons, and dxy + dx²−y² − (dxz + dyz)/2 − dz² is −0.41, with z along the axis of Vzz. These counts move charge from anions to cations, so they compare only between sites with like neighbours, and to about 0.03 electron. A positive imbalance makes Vzz more positive, but uneven p orbitals, which aren't counted, often outweigh it.", "At Cs, Zn, F1 and F2, a coarser mesh of k-points may change the gradient by up to a quarter, or by 0.04 × 10²¹ V/m² where it is small.", "The remaining notes are on the crystal's structure and ground state.", "The magnetic order is undecided, since the lowest states are too close to rank with confidence.", "The electrons with a U may settle in several states, and this is the lowest that a search found in this cell.", "The ground state's Fermi level lies about 0.2 eV above a gap of about 0.5 eV, with 1 electron between them for every 18 atoms, and about 0.2 eV below a gap of about 2.2 eV, with 2 holes between them for every 18 atoms.", "The crystal comes out as a metal with its U, which suits insulators: a U favours moments, and an order of charges or orbitals that would open a gap can be missed."]}, "run_times": {"this_property": ["r²SCAN+U single point with electric field gradients, 2 runs (18 atoms, spin-polarised): 48 s (7×7×7 k-mesh) and 88 s (9×9×9 k-mesh) on 16 vCPUs (Intel Xeon).", "r²SCAN+U single point (18 atoms, 400 k-points, spin-polarised): 51 s on 16 vCPUs (Intel Xeon).", "Together these used 50 vCPU-minutes."]}}